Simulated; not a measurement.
{"formula": "TiSi2", "space_group": "Cmcm", "property": "dilute substitutional solute", "of": {"solute": "Pt"}, "method": {"name": "r²SCAN supercell, relaxed in a fixed cell and corrected for its strain", "program": "dft", "known_error": "In pure non-magnetic metals, plain r²SCAN missed 22 measured heats of solution by 0.13 eV on average and up to 0.5, 32 changes of volume by 0.6 Å³ and up to 3.8, with transition metals' the worst, and 18 bindings with a vacancy by 0.07 eV and up to 0.2, and all three heats at saturation were 0.3 to 0.7 eV too high; no compound was checked."}, "notes": ["One atom of Pt took the place of one of Si or Ti in a supercell of 54 atoms that repeats every 9.3 Å, and the atoms were relaxed in the fixed cell. Each of three unlike sites was calculated.", "No site between the atoms was calculated. Each relaxation kept its starting symmetry, so a lower form with less would have been missed. Zero-point motion and the entropy of vibrations are left out.", "An element's sites are numbered in the order in which the structure lists them."], "structure": {"cell": {"a": 3.526, "b": 13.509, "c": 3.567}, "sites": [["Ti", "4c", 0, 0.1032, 0.25], ["Si", "4c", 0, 0.4417, 0.25], ["Si", "4c", 0, 0.7503, 0.25]], "relaxed_in": "r²SCAN", "starting_structure": "a calculated one from the Materials Project"}, "values": {"replaces": "Si", "site": ["Si", "4c", 0, 0.7503, 0.25], "heat_of_solution_from_its_element_eV": -0.97, "chemical_potential_of_the_replaced_atom_for_that_heat_from_its_element_eV": -0.05, "heat_of_solution_at_saturation_eV": 0.64, "change_of_volume_Å3_per_solute_atom": 2.8}, "ground_state": {"method": "r²SCAN", "program": "dft", "energy_above_hull_meV_per_atom": 0, "magnetic_order": "none"}, "notes_on_the_results": {"notes": ["Its heat of solution on Si2 is −0.97 eV, counted from fcc Pt (space group Fm-3m), so dissolving it gives off heat. That is for the growth of the host that favours the solute most, with a chemical potential, counted from the element at 0 K, of −0.05 eV for Si, in equilibrium with solid TiSi from the Materials Project. It would be −0.29 eV on Si1 and 1.12 eV on Ti, in the growth that favours each. At saturation the heat on Si2 is 0.64 eV, with chemical potentials, counted from the elements at 0 K, of −1.57 eV for Pt and 0.00 eV for Si, in equilibrium with solid TiPtSi from the Materials Project. The higher that is, the less dissolves.", "Relaxing moves the nearest atoms: 4 Si by 0.03 Å inwards on average; 4 Ti by 0.09 Å outwards on average. By the cell's stress and the host's bulk modulus, each atom of Pt would swell the crystal by 2.8 Å³, or 19% of a mean atom's volume. The Pt has next to no moment."]}, "run_times": {"this_property": ["Choice of a supercell: 3 s on 16 vCPUs (AMD EPYC).", "r²SCAN single point, 9 runs: from 13 s (6 atoms, 1,800 k-points) to 2.0 min (54 atoms, 200 k-points) on 16 vCPUs, summing to 8.3 min.", "r²SCAN relaxation in a fixed cell, 6 runs (54 atoms, 3×3×3 k-mesh): from 26 s to 40 s (both of those: 4 steps) on 16 vCPUs, summing to 3.4 min.", "Together these used 3.1 vCPU-hours.", "Its runs, timed or not, include those on the perfect crystal, but not any shared ones behind its elements' energies and its competing phases."]}}